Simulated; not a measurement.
{"formula": "C9H6O2", "space_group": "P-1", "property": "band gap", "method": {"name": "HSE06, without phonons or spin–orbit coupling, but for the values that name the coupling", "program": "dft", "known_error": ""}, "notes": ["HSE06's band edges were sought on its k-mesh, at points where the ground state's bands lie at or near their edges, and where its own levels pointed to a narrower gap. So a place that symmetry doesn't fix is usually taken from those bands, and is only rough.", "Coordinates of k are in the reciprocal axes of the conventional cell."], "structure": {"cell": {"a": 3.694, "b": 8.058, "c": 11.713, "alpha": 102.3, "beta": 95.64, "gamma": 100.88}, "sites": [["C", "2i", 0.1245, 0.5078, 0.281], ["C", "2i", 0.1422, 0.4534, 0.1615], ["C", "2i", 0.1918, 0.4027, 0.3567], ["C", "2i", 0.2304, 0.2924, 0.1162], ["C", "2i", 0.2634, 0.2393, 0.9948], ["C", "2i", 0.299, 0.1958, 0.8921], ["C", "2i", 0.2765, 0.2414, 0.3124], ["C", "2i", 0.2961, 0.1863, 0.1925], ["C", "2i", 0.3589, 0.1302, 0.392], ["H", "2i", 0.0571, 0.6326, 0.315], ["H", "2i", 0.0902, 0.5361, 0.1027], ["H", "2i", 0.1846, 0.4448, 0.4503], ["H", "2i", 0.3366, 0.1538, 0.8021], ["H", "2i", 0.3648, 0.0623, 0.1583], ["H", "2i", 0.3987, 0.1116, 0.5531], ["O", "2i", 0.3128, 0.188, 0.5023], ["O", "2i", 0.4672, 0.9941, 0.3581]], "relaxed_in": "r²SCAN+rVV10", "starting_structure": "a measured one from the Crystallography Open Database"}, "values": {"band_gap_eV": 3.58, "gap_type": "indirect", "valence_top_at": "zone-boundary point k = (0, 0, 0.5)", "conduction_bottom_at": "zone-boundary point k = (0, 0.5, 0)", "least_direct_gap_eV": 3.64, "least_direct_gap_at": "near k = (0.01, −0.15, 0.14)", "band_gap_with_spin_orbit_eV": 3.58}, "ground_state": {"method": "r²SCAN+rVV10", "program": "dft", "energy_above_hull_meV_per_atom": 296, "band_gap_eV": 2.85, "magnetic_order": "none"}, "notes_on_the_results": {"notes": ["Spin–orbit coupling doesn't change the gap in r²SCAN on this structure, and so is taken not to change HSE06's.", "The remaining notes are on the crystal's structure and ground state.", "Its volume ends 9% smaller than in the measured structure from which it began. The calculation leaves out thermal and zero-point expansion."]}, "run_times": {"this_property": ["HSE06 single point with band energies (34 atoms, 32 k-points, bands at 6 k-points): 22 s on 16 vCPUs (AMD EPYC).", "r²SCAN single point, 2 runs (34 atoms): 6 s (32 k-points) and 11 s (144 k-points) on 16 vCPUs (AMD EPYC).", "r²SCAN single point with band energies, 2 runs (34 atoms, 32 k-points): 13 s (bands at 59 k-points) and 15 s (bands at 140 k-points) on 16 vCPUs (AMD EPYC).", "r²SCAN+SOC single point with band energies (34 atoms, 32 k-points, with a search for the band edges over many further k-points): 15 s on 16 vCPUs (AMD EPYC).", "Together these used 22 vCPU-minutes.", "Of these, the runs added for a study of the band edges with spin–orbit coupling (methods run: r²SCAN, r²SCAN+SOC) used 16 vCPU-minutes.", "A calculation may also rest on runs that weren't added for it."]}}